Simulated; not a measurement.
{"formula": "Ba2Au3SnSb4", "space_group": "P-4m2", "property": "optical response and colour of a metal", "method": {"name": "r²SCAN+rVV10", "program": "dft", "known_error": "In our tests on 21 metals, its reflectance near 633 nm missed the measured one by 4 percentage points in the median, but by 19 to 28 in copper, TiN and AuAl₂, and in an earlier test by 38 in VN."}, "notes": ["The spectrum is that of independent particles, without local fields or spin–orbit coupling. The free electrons' damping isn't calculated, but taken as 0.1 eV. The transitions between bands are smeared by 0.1 eV, and their lifetimes, which would smooth peaks and dips, are left out.", "A reflectance is a flat surface's at normal incidence, and the colour is that of its mirror reflection in daylight. They and ε are means over polarisations. The film is free-standing and has that mean ε, and the sunlight is AM1.5G. The sphere is far smaller than the wavelength, and a value for a range is a mean over photon energy.", "r²SCAN+rVV10 puts the filled d bands of Au too high, so any transitions from them begin too low, in a true metal by some tenths of an eV.", "The lowest plasmon is taken as the first energy at which ε₁ rises through zero with an ε₂ under 2, or under 5 if that zero is sharp. The strongest peak of energy loss can lie far higher. Over 8 eV ε₁ often grazes zero, so the plasmon can be many eV wide, and another zero could have counted. Its energy hasn't been tested against measurement."], "structure": {"cell": {"a": 5.116, "c": 10.628}, "sites": [["Ba", "2g", 0, 0.5, 0.2549], ["Au", "1a", 0, 0, 0], ["Au", "2g", 0, 0.5, 0.6131], ["Sn", "1b", 0.5, 0.5, 0], ["Sb", "1c", 0.5, 0.5, 0.5], ["Sb", "1d", 0, 0, 0.5], ["Sb", "2g", 0, 0.5, 0.8707]], "relaxed_in": "r²SCAN+rVV10", "starting_structure": "a calculated one from the Alexandria database"}, "values": {"unscreened_plasma_energy_of_free_electrons_eV": 4.21, "least_unscreened_plasma_energy_over_polarisations_eV": 1.08, "polarisation_of_plasmon_and_onset": "across c", "lowest_plasmon_eV": 11.16, "interband_onset_eV": null, "reflectance_percent": {"450 nm": 52, "550 nm": 52, "633 nm": 53, "650 nm": 53}, "permittivity_at_633_nm": {"ε1": 0.95, "ε2": 19}, "interband_ε2": {"0.5 eV": 35, "0.75 eV": 17, "1 eV": 21, "1.25 eV": 19, "1.5 eV": 19, "2 eV": 19, "3 eV": 14, "5 eV": 6.2}, "colour_CIELAB": {"L*": 78, "a*": 1, "b*": 1, "C*": 2}, "sunlight_absorbed_by_an_opaque_piece_percent": 44, "daylight_through_a_10_nm_film_percent": 26, "width_of_hyperbolic_range_eV": 0.26, "absorption_of_a_small_sphere_in_water_um2_per_um3": {"400 to 700 nm": 15, "700 to 1350 nm": 5.4}, "mean_interband_ε2_from_800_to_2500_nm": 20}, "ground_state": {"method": "r²SCAN+rVV10", "program": "dft", "energy_above_hull_meV_per_atom": 87, "magnetic_order": "none"}, "notes_on_the_results": {"notes": ["The free electrons' plasma energy is 4.21 eV (5.1 across c and 1.1 along c). The plasmon is given for light polarised across c, where the crystal conducts best. With the transitions between bands, the lowest plasmon lies at 11.16 eV, where that polarisation's ε₁ rises through zero and ε₂, with the free electrons' part, is 0.97.", "For light polarised across c, the ε₂ of the transitions between bands is already over 1 at 0.3 eV, the lowest energy that is looked at, so no onset is given. A clear window, in which it stays under 1 just above the plasmon, is looked for only where the plasmon lies under 5 eV.", "At 633 nm, by axis, ε is −3.7 + 22i across c and 10 + 14i along c. Depending on the polarisation, it reflects 59% across c and 43% along c, a contrast of 16 points.", "The absorption of a small sphere of it in water has no strong, clear peak between 0.5 and 5 eV, but rises to 83 μm² per μm³ by 5 eV. The sphere's plasmon needs ε₁ near −3.5 and a small ε₂.", "From 0.58 eV to 0.84 eV the crystal is hyperbolic: ε₁ is negative for one polarisation and positive for another, and in both larger in size than ε₂. The loss matters least at 0.72 eV, where ε is −44 + 27i across c and 18 + 11i along c. Its lower end is set by the positive ε₁, and just beyond it ε is 12 + 13i along c. Its upper end is set by the negative ε₁, and just beyond it ε is −23 + 24i across c."]}, "run_times": {"this_property": ["r²SCAN+rVV10 single point with independent-particle optics (10 atoms, 216 k-points, 163 bands, k·p interpolation between the k-points): 3.0 min on 4 vCPUs (Intel Xeon)."]}}